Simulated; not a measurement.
{"subject": "Segregation of O to the coincidence interface of Ir(111) with N-terminated wurtzite AlN(000-1)", "series": ["Guests at the coincidence interface of Ir(111) with N-terminated wurtzite AlN(000-1), in which the guest changes", "O at the interfaces of Ir (fcc), in which the other material or the faces that meet changes"], "method": "Plane-wave PAW r²SCAN, at a cutoff of 570 eV, with no spin–orbit coupling, zero-point energy or entropy. The periodic cell has 141 sites and one guest for every 0.77 nm² of the interface, 9.4 Å from its images. Its size is fixed, and its second interface, whose atoms are held, is 13.2 Å away across the Ir. The learned potential PET-MAD proposed forms at the interface from 48 starts. r²SCAN relaxed 9 of those forms, mostly the likeliest to be lowest. The perfect crystal, in a cell of 108 sites, was searched likewise. The starts had the guest both on sites and in holes, and an atom that it replaces goes to the perfect crystal. A guest beside a vacancy wasn't tried, and a large one may lie lower there. Nor was it tried on the sites of the AlN or inside that, where it may lie lower. Relaxations ran to 0.015 eV/Å, looser than the program's default, on 6 k-points with a Gaussian smearing of 0.25 eV. Each energy is a single point on 31 k-points, at a smearing of 0.15 eV, with a search for lower electronic states, extrapolated to no smearing. In those the program solves a few k-points and interpolates to the rest, which isn't its default, and the search's trials take a coarser mesh. The other cells' meshes are about as dense. The other methods are such single points on r²SCAN's lowest structures, scaled to their own volume of Ir: PBEsol (510 eV, lengths × 0.9959) and RPBE (510 eV, lengths × 1.011). Neighbours are an element's atoms up to 1.25 times as far as its nearest. A segregation energy is a form's energy less that of the guest's lowest form in the perfect crystal, so a negative one means that the interface binds it. Whether the guest would dissolve or precipitate isn't tested.", "known_errors": "In our tests on 6 cases at interfaces, twice the area moved the lowest segregation energy by 0.04 eV on average (8% of the mean size, and at most 0.11 eV), and the change in the work of separation by 0.07 eV on average (8% of the mean size, and at most 0.18 eV). Harder searches on other potentials found a form over 0.05 eV lower, in the bulk or at the interface, in none of 20 random cases, and on the faces in 4 of 20. None of those tests had a compound wire or SiO2. ", "lab_check": "Too few measurements could be compared to pass or fail our segregation energies at interfaces. Against the only one, a loosely measured enthalpy at Al's interface with Al₂O₃, r²SCAN bound the guest too weakly, by 57% of the measured size.", "clean_interface": {"method": "r²SCAN", "surface_cells_of_wire_and_partner": [4, 3], "angle_between_their_shortest_lattice_vectors_deg": 30.0, "wire_strain_percent": 0, "partner_principal_strains_percent": [1.0, 1.0], "wire_thickness_A": 13.2, "partner_thickness_A": 10.2, "wire_atoms_in_a_full_layer": 12, "wire_atoms_added_at_the_interface": -3, "wires_outer_layers": [{"atoms": 9, "spacing_from_the_partners_first_layer_A": 2.0}], "pairs_across_the_interface": {"Ir-Al": {"shortest_A": 3.0, "within_3.14_A": {"pairs_per_nm2": 23.4, "mean_A": 3.01}}, "Ir-N": {"shortest_A": 2.09, "within_2.54_A": {"pairs_per_nm2": 11.7, "mean_A": 2.09}}}, "work_of_parting_one_layer_within_the_wire_J_m2": 5.05, "found_by": "learned potentials' searches over translations and the number of the wire's atoms, with the lowest forms relaxed in r²SCAN. The orientation and termination were chosen, and the interface was kept sharp."}, "doubts": ["Some of these results are doubtful; see the notes after them."], "in_the_perfect_crystal": [{"form": "in place of Ir", "r²SCAN": {"site_without_the_guest": {"neighbours": "12 Ir at a mean 2.72 Å", "Voronoi_volume_A3": 14.2}, "guest_off_that_site_A": 1.2, "guest_to_neighbours_A": {"Ir": [1.98, 1.98, 1.98]}, "guest_Voronoi_volume_A3": 13.6, "largest_move_of_the_host_A": 0.14, "guest_Bader_charge_e": -0.85}}, {"form": "interstitial", "r²SCAN": {"nearest_site_of_the_clean_cell_A": 1.66, "guest_to_neighbours_A": {"Ir": [1.94, 1.94, 1.94, 1.94]}, "guest_Voronoi_volume_A3": 10.7, "largest_move_of_the_host_A": 0.28, "guest_Bader_charge_e": -0.95, "above_the_lowest_eV": 0.3}}], "at_the_interface": [{"form": "on a site of N, whose atom it has pushed into a hole, 1.0 Å from the plane, towards the AlN", "such_places_per_nm2": 11.72, "note": "The guest or the wire has displaced an atom of the other material, so the interface is no longer sharp.", "r²SCAN": {"site_without_the_guest": {"neighbours": "3 Al at a mean 1.89 Å and 1 Ir at a mean 2.09 Å", "Voronoi_volume_A3": 11.0}, "guest_off_that_site_A": 0.31, "guest_to_neighbours_A": {"Al": [1.82, 1.83, 1.93], "Ir": [2.49], "N": [2.51, 2.8, 2.84, 2.86, 3.01, 3.08, 3.12]}, "guest_Voronoi_volume_A3": 11.2, "largest_move_of_the_host_but_for_the_pushed_atom_A": 0.62, "guest_Bader_charge_e": -1.7, "segregation_energy_eV": -3.38}}, {"form": "interstitial, 0.4 Å from the plane", "such_places_per_nm2": 3.91, "r²SCAN": {"nearest_site_of_the_clean_cell_A": 1.69, "guest_to_neighbours_A": {"Al": [1.9], "Ir": [1.94, 1.94, 1.94], "N": [2.39, 2.39, 2.39]}, "guest_Voronoi_volume_A3": 9.8, "largest_move_of_the_host_A": 0.28, "guest_Bader_charge_e": -1.06, "segregation_energy_eV": -2.17}}, {"form": "interstitial, 1.2 Å from the plane", "such_places_per_nm2": 11.72, "r²SCAN": {"nearest_site_of_the_clean_cell_A": 1.75, "guest_to_neighbours_A": {"Ir": [1.95, 2.0, 2.04], "N": [2.61, 2.92]}, "guest_Voronoi_volume_A3": 13.0, "largest_move_of_the_host_A": 0.23, "guest_Bader_charge_e": -0.84, "segregation_energy_eV": -1.87}}, {"form": "interstitial, 1.2 Å from the plane", "such_places_per_nm2": 3.91, "r²SCAN": {"nearest_site_of_the_clean_cell_A": 1.6, "guest_to_neighbours_A": {"Ir": [2.06, 2.06, 2.06, 2.09], "Al": [2.7], "N": [2.84, 2.84, 2.84]}, "guest_Voronoi_volume_A3": 12.0, "largest_move_of_the_host_A": 0.47, "guest_Bader_charge_e": -1.0, "segregation_energy_eV": -1.82}}, {"form": "interstitial, 0.5 Å from the plane", "such_places_per_nm2": 3.91, "r²SCAN": {"nearest_site_of_the_clean_cell_A": 1.67, "guest_to_neighbours_A": {"Al": [1.94], "Ir": [1.98, 1.98, 1.99], "N": [2.42, 2.42, 2.43]}, "guest_Voronoi_volume_A3": 10.2, "largest_move_of_the_host_A": 0.35, "guest_Bader_charge_e": -1.09, "segregation_energy_eV": -1.8}}, {"form": "interstitial, 0.6 Å from the plane", "such_places_per_nm2": 11.72, "r²SCAN": {"nearest_site_of_the_clean_cell_A": 2.06, "guest_to_neighbours_A": {"Ir": [2.02, 2.08, 2.31], "Al": [2.11], "N": [2.39, 2.47]}, "guest_Voronoi_volume_A3": 12.5, "largest_move_of_the_host_A": 0.2, "guest_Bader_charge_e": -0.96, "segregation_energy_eV": -1.73}}, {"form": "interstitial, 1.5 Å from the plane", "such_places_per_nm2": 11.72, "r²SCAN": {"nearest_site_of_the_clean_cell_A": 2.01, "guest_to_neighbours_A": {"Ir": [2.02, 2.05, 2.24]}, "guest_Voronoi_volume_A3": 13.3, "largest_move_of_the_host_A": 0.11, "guest_Bader_charge_e": -0.82, "segregation_energy_eV": -1.55}}], "lowest_form": {"segregation_energy_eV": {"r²SCAN": -2.17, "PBEsol": -2.21, "RPBE": -1.92}, "agreement": "The methods agree on the sign. In r²SCAN, PBEsol and RPBE the interface binds the guest. They span 0.29 eV, or 13% of the largest."}, "structure": {"about": "The lowest form at the interface, relaxed in r²SCAN, in Å, from the guest outwards. The interface is normal to z.", "cell": [[8.156, 4.709, 0.0], [-8.156, 4.709, 0.0], [0.0, 0.0, 23.453]], "atoms": "O 0.00 0.00 0.00; Al 0.00 0.00 1.90; Ir 0.32 -1.83 -0.55; Ir -1.75 0.64 -0.55; Ir 1.42 1.20 -0.55; N 0.90 -1.66 1.47; N 0.98 1.61 1.47; N -1.89 0.05 1.47; Ir -0.02 1.58 -2.71; Ir 1.38 -0.77 -2.71; Ir -1.36 -0.81 -2.71; Al 2.72 -1.57 1.90; Al -2.72 -1.57 1.90; Al 0.00 3.14 1.90; Al 2.75 1.59 2.03; Al 0.00 -3.17 2.03; Al -2.75 1.59 2.03; N 0.00 0.00 3.83; N 3.64 0.04 1.43; N -1.85 3.14 1.43; N -1.79 -3.17 1.43; Ir 3.98 0.56 -0.58; Ir -2.48 3.16 -0.58; Ir -1.50 -3.73 -0.58; Ir 2.76 1.59 -2.72; Ir -2.75 1.59 -2.72; Ir 0.00 -3.18 -2.72; Ir -4.30 1.08 -0.57; Al 0.91 -1.56 4.42; Al 0.90 1.57 4.42; Al -1.81 -0.01 4.42; Ir 0.00 0.00 -4.93; N 2.72 -1.56 3.83; N -0.01 3.14 3.83; N -2.72 -1.58 3.83; Ir 1.37 3.89 -2.75; Ir 2.68 -3.13 -2.75; Ir -4.05 -0.76 -2.75; Ir 4.07 -0.82 -2.73; Ir -1.33 3.93 -2.73; Ir -2.74 -3.12 -2.73; N -4.53 1.56 1.43; N -4.54 -1.56 1.43; N 2.73 1.57 3.91; N 0.00 -3.15 3.91; N -2.73 1.58 3.91; Ir -5.07 -1.53 -0.57; Ir -1.36 2.35 -4.94; Ir 2.71 0.00 -4.94; Ir -1.35 -2.35 -4.94; Ir 1.36 2.34 -4.95; Ir 1.35 -2.35 -4.95; Ir -2.71 0.01 -4.95; Al 3.63 -0.01 4.45; Al -1.81 3.15 4.45; Al -1.82 -3.14 4.45; Al -5.44 0.00 1.97; Al 5.44 0.00 1.98; Al -4.52 -1.56 4.45; Al -4.55 1.57 4.45; N 0.90 1.56 6.32; N 0.90 -1.56 6.32; N -1.80 0.00 6.32; N -5.44 0.00 3.87; N 5.44 0.00 3.88; Ir 4.06 -2.35 -4.97; Ir 0.00 4.69 -4.97; Ir -4.06 -2.35 -4.97; Al 0.00 0.00 6.92; Ir -6.94 0.45 -0.57; N 3.63 -0.01 6.34; N -1.81 3.15 6.34; N -1.82 -3.14 6.34; Ir -0.02 -1.56 -7.16; Ir -1.35 0.79 -7.16; Ir 1.36 0.77 -7.16; Ir 5.44 0.00 -4.95; Ir -5.44 0.00 -4.95; N -7.24 0.01 1.43; Al 2.72 1.57 6.89; Al 0.00 -3.14 6.89; Al -2.72 1.57 6.89; Al 2.71 -1.57 6.90; Al 0.00 3.14 6.90; Al -2.72 -1.57 6.90; Ir 0.00 3.13 -7.19; Ir 2.71 -1.57 -7.19; Ir -2.72 -1.57 -7.19; N -4.53 -1.56 6.34; N -4.54 1.57 6.34; Ir 2.70 3.14 -7.16; Ir 1.37 -3.91 -7.16; Ir -4.07 0.77 -7.16; Ir 4.09 0.79 -7.15; Al -7.25 -0.02 4.45; Al 5.44 0.00 6.93; Al -5.44 0.00 6.93; N 0.00 0.00 8.87; Ir 5.42 -1.57 -7.15; N 2.72 1.57 8.77; N 0.00 -3.14 8.77; N -2.72 1.57 8.77; N 2.72 -1.57 8.78; N 0.00 3.14 8.78; N -2.72 -1.57 8.78; Ir 0.01 1.56 -9.38; Ir -1.36 -0.77 -9.38; Ir 1.35 -0.79 -9.38; Al 0.92 1.60 9.42; Al 0.92 -1.60 9.42; Al -1.85 0.00 9.42; N -7.24 -0.01 6.34; Ir 2.72 1.57 -9.37; Ir -2.72 1.57 -9.37; Ir 0.00 -3.14 -9.37; Ir 6.80 0.77 -7.15; Al 3.59 0.00 9.42; Al -1.80 3.11 9.42; Al -1.80 -3.11 9.42; Ir 4.07 -0.77 -9.38; Ir -4.09 -0.79 -9.38; N 5.44 0.00 8.87; N -5.44 0.00 8.87; Al -4.52 1.60 9.42; Al -4.52 -1.60 9.42; Ir -5.43 1.56 -9.38; Ir 5.44 1.56 -9.38; Ir 0.00 0.00 -11.59; Ir 6.78 -0.79 -9.38; Ir -6.80 -0.77 -9.38; Ir 1.35 -2.34 -11.58; Ir 1.35 2.34 -11.58; Ir -2.70 0.00 -11.58; Ir 2.73 0.00 -11.58; Ir -1.37 -2.37 -11.58; Ir -1.37 2.37 -11.58; Al -7.28 0.00 9.42; Ir -4.09 2.34 -11.58; Ir -4.09 -2.34 -11.58; Ir 5.44 0.00 -11.59; Ir -5.44 0.00 -11.59; Ir -8.14 0.00 -11.58"}, "notes_on_the_results": {"doubts": ["A form at the interface that relaxed about 1.2 eV lower isn't counted, since in it the materials mixed."]}, "run_times": ["relaxations with the learned potential PET-MAD, which propose the guest's sites, 2 runs (108 to 141 atoms): 132 to 224 s each on 16 vCPUs (AMD EPYC, Intel Xeon).", "r²SCAN relaxation, 17 runs (108 to 142 atoms): 135 to 1,033 s each on 8 vCPUs (AMD EPYC, Intel Xeon).", "r²SCAN single point, with a search for lower electronic states, in the DFT code, 2 runs (108 to 141 atoms): 302 to 981 s each on 16 vCPUs (AMD EPYC).", "r²SCAN single point, with a search for lower electronic states, in the DFT code, 8 runs (108 to 142 atoms): 45 to 48 s each on one H200.", "r²SCAN single point, with a search for lower electronic states, in the DFT code (109 atoms): 46 s on one H100.", "PBEsol stresses of the perfect crystal, for its lattice, in the DFT code (1 atoms): 5 s on 16 vCPUs (AMD EPYC).", "PBEsol single point, with a search for lower electronic states, in the DFT code, 4 runs (108 to 142 atoms): 22 to 23 s each on one H200.", "RPBE stresses of the perfect crystal, for its lattice, in the DFT code (1 atoms): 5 s on 16 vCPUs (AMD EPYC).", "RPBE single point, with a search for lower electronic states, in the DFT code, 3 runs (108 to 142 atoms): 24 to 26 s each on one H200.", "RPBE single point, with a search for lower electronic states, in the DFT code (108 atoms): 30 s on one H100."]}